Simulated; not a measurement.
{"formula": "V4W", "space_group": "R-3m", "property": "orbital make-up of the electronic states", "method": {"name": "r²SCAN, with Löwdin's projections of the states", "program": "our DFT code", "known_error": "In our tests on 61 crystals, our DFT code and VASP agreed within 0.05 eV on a centre and 1 point on a share nine times in ten, but another choice of orbitals often changes a share by 10 to 60% of itself, and typically moves a centre by 0.1 eV, or by 0.3 for an early metal's d and 0.7 for a metal's p."}, "notes": ["Our DFT code projects the states on free atoms' orbitals, made orthogonal by Löwdin's method, and our own script averages over energy, so counts and shares are approximate.", "A shell's centre is the mean energy of the middle 80% of its filled states, over all its element's atoms, and its marks are the means around their 10% and 90% points. Its count includes its share of the bonds, so a formally empty shell has one too.", "Energies are from the Fermi level, and states are counted down to −17 eV. A shell may have gaps between its marks, so its centre is a mean and needn't be a level. Weight in a distant band can pull a mark far out, and the centre too.", "Densities of states are of both spins, and are converged to about 5%, except beside narrow peaks and in dips. Those at the Fermi level are averaged over about 0.1 eV, so beside a steep edge they take in its tail.", "The rest of the states lies in shells that aren't named, such as most elements' outer s, or in no orbital, as between the atoms. Most metals' empty p shells aren't projected on, so their neighbours' counts and shares take in part of that weight.", "These states are calculated without spin–orbit coupling, which would split W 5d."], "caution": "The crystal's structure or ground state is in some doubt; see the notes after the results.", "structure": {"cell": {"a": 4.264, "c": 13.153}, "sites": [["V", "6c", 0, 0, 0.1976], ["V", "6c", 0, 0, 0.401], ["W", "3a", 0, 0, 0]], "relaxed_in": "r²SCAN", "starting_structure": "a calculated one from the Alexandria database"}, "values": {"filled_shells": {"V 3d": {"electrons_per_atom": 4.0, "centre_eV": -1.45, "lower_mark_eV": -3.3, "upper_mark_eV": -0.3}, "W 5d": {"electrons_per_atom": 5.2, "centre_eV": -2.17, "lower_mark_eV": -3.6, "upper_mark_eV": -0.7}}, "states_at_the_fermi_level_per_eV_per_atom": 1.25, "mean_states_per_eV_per_atom_in_ranges_from_the_fermi_level": {"−1.5 to 0 eV": 1.56, "−0.3 to 0 eV": 1.42, "0 to 0.3 eV": 1.15, "0 to 1.5 eV": 0.67}, "shares_at_the_fermi_level_percent": {"V 3d": 78, "W 5d": 8, "the rest": 15}, "states_at_the_fermi_level_per_eV_per_atom_of_its_element": {"V 3d": 1.21, "W 5d": 0.48}}, "ground_state": {"method": "r²SCAN", "program": "our DFT code", "energy_above_hull_meV_per_atom": 3, "magnetic_order": "antiferromagnetic", "kind_of_order_is_decided_in_this_method": false}, "notes_on_the_results": {"notes": ["Within 1.5 eV of the Fermi level the density of states, per eV and atom and averaged over about 0.1 eV, is highest (1.89) at −0.50 eV. It stays above half of that from −1.88 to +0.33 eV. Within 1.5 eV of the Fermi level it is lowest (0.44) at +0.85 eV.", "The remaining notes are on the crystal's structure and ground state.", "The magnetic order is undecided, since the lowest states are too close to rank with confidence. DFT often gives a metal weak moments that the real one lacks, so this one's may not be real."]}, "run_times": {"this_property": ["Our DFT code, r²SCAN single point with density of states, 2 runs (10 atoms, 18×18×18 k-mesh for the density of states, spin-polarised): 50 s (10×10×10 k-mesh) and 2.3 min (15×15×15 k-mesh) on 16 vCPUs (AMD EPYC)."]}}